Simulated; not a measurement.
{"material": "amorphous Al₁O₁.₀₉N₀.₂₇ on monolayer MoSe₂", "family": "amorphous insulators on monolayer channels", "design": {"channel": "MoSe2", "host": "Al", "guest": null, "share": 0.3, "nitrogen": 0.2}, "what": "one periodic stack of amorphous Al₁O₁.₀₉N₀.₂₇ and monolayer MoSe₂, with two interfaces", "formula": "Al64Mo12H8N18O73Se24", "method": "A stack is periodic, with one perfect trigonal prismatic sheet of 12 formula units between the two faces of a film of the insulator. The film was melted and quenched alone by the learned potential PET-MAD, with every mass set to 25 u, and four hydrogens on each face, which extra anions balance (two H₂O in an oxide). Restraints kept it within 21 Å, the anions apart, and each hydrogen on an anion near its face. That potential, with D3's dispersion, laid the sheet on the film and set the stack's height. Then r²SCAN+rVV10 relaxed its atoms for up to about eight steps at Γ, and r²SCAN at one other k-point lined up the sheet and the film's middle by the potentials at their atoms. The insulator's edges are medians over 6 cells of the glass alone, which PET-MAD quenched and r²SCAN relaxed. They are from PBE0 with 1/ε∞ of exact exchange, in one snapshot of PET-MAD's zero-point and 300 K vibrations. The sheet is cut from the 2H crystal, as r²SCAN+rVV10 relaxes that. Its edges are the free sheet's in HSE06, each moved as spin–orbit coupling moves r²SCAN's. The code is our DFT code, but for the crystal, the spin–orbit shifts and the glass's ε∞, which are VASP's.", "check_against_measurements": {"summary": "This method failed its check, against 20 barriers for holes by photoemission on MoS₂ and WS₂ of one or more layers. A change of insulator was 1.31 eV off (root mean square), where 0.5 was allowed and predicting no change gives 1.28. The values were 1.0 eV off, and the worst, one each of TiO₂ and ZnO, 2.5 eV. Three changes of channel on silica were 0.95 eV off, against 0.57. Six conduction edges by internal photoemission were from 0.4 eV too low to 1.4 eV too high. These figures are from before hydrogen was tethered to the anions in the melt. The channel's gap, which the barrier for electrons subtracts, is unchecked, as are the density, the permittivity and the bonds.", "properties": {}}, "caveats": ["The barriers rest on the dipoles of the film's faces, which the potential and the assumed amount of hydrogen set, and the standard errors leave that out. The potential feels no long-range field, and nothing keeps a film unpolarised. So a stack's barriers are for the film's middle, between faces whose own can differ by 2 eV. An insulator that is grown on a sheet may meet it quite differently, and its screening of the sheet's gap isn't included.", "A stack has a gap if r²SCAN gives it over 0.3 eV at its one k-point. The others are averaged in, and the mean is unsound if they are the majority.", "By our own rule, a cell is partly crystallised if its cations' strongest Bragg peak is over half a perfect crystal's. Glassy ones have 0.15 to 0.4 of it, and some lie between.", "The hybrid's gaps of these glasses can miss those of real films by about 2 eV either way. Silica's is 9.9 eV against a measured 8.9 (Afanas'ev and Stesmans, 2000).", "The quick quench leaves defects in some films, such as molecules of water, or silicon with under four anions."], "this_stack": {"electron_barrier_ev": 1.388, "hole_barrier_ev": 2.733, "r2scan_gap_at_one_k_point_ev": 2.002}, "mean_of_all_stacks": {"electron_barrier_ev": 1.504, "hole_barrier_ev": 2.623, "percent_with_a_gap": 100.0}, "partly_crystallised": false, "strongest_bragg_peak_of_the_cations": 0.232, "closest_pair_across_without_hydrogen": {"atoms": "Se–O", "angstrom": 3.01}, "hydrogens_on_no_anion": 0, "oxygens_with_two_or_more_hydrogens": 0, "quench_ps": 14.7, "structure_from_learned_potential": {"lattice_angstrom": [[11.46, 0.0, 0.0], [-5.73, 9.924, 0.0], [0.0, 0.0, 26.025]], "sites_fractional": [["Mo", 0.1498, 0.6686, 0.0678], ["Se", 0.8188, 0.3369, 0.0049], ["Se", 0.818, 0.3364, 0.1326], ["Mo", 0.3182, 0.0058, 0.0681], ["Se", 0.9837, 0.6706, 0.0048], ["Se", 0.9854, 0.6698, 0.1324], ["Mo", 0.1523, 0.1712, 0.0701], ["Se", 0.8179, 0.8369, 0.0058], ["Se", 0.8187, 0.8376, 0.1334], ["Mo", 0.319, 0.5047, 0.0691], ["Se", 0.9856, 0.1694, 0.0063], ["Se", 0.9842, 0.1707, 0.1331], ["Mo", 0.4857, 0.8374, 0.0682], ["Se", 0.1519, 0.5023, 0.0047], ["Se", 0.1514, 0.5045, 0.1322], ["Mo", 0.4849, 0.3377, 0.0696], ["Se", 0.1501, 0.0052, 0.0062], ["Se", 0.1523, 0.0037, 0.133], ["Mo", 0.6518, 0.6714, 0.0697], ["Se", 0.3183, 0.3372, 0.0059], ["Se", 0.3193, 0.339, 0.1333], ["Mo", 0.8178, 0.0033, 0.0694], ["Se", 0.4858, 0.6706, 0.0052], ["Se", 0.485, 0.6718, 0.1327], ["Mo", 0.6521, 0.1704, 0.0687], ["Se", 0.3175, 0.8369, 0.0049], ["Se", 0.3161, 0.8378, 0.1296], ["Mo", 0.8186, 0.5034, 0.069], ["Se", 0.486, 0.1728, 0.0054], ["Se", 0.4852, 0.1702, 0.1324], ["Mo", 0.9847, 0.8369, 0.0693], ["Se", 0.651, 0.5044, 0.0069], ["Se", 0.6525, 0.5042, 0.1329], ["Mo", 0.985, 0.337, 0.0688], ["Se", 0.6528, 0.004, 0.0049], ["Se", 0.6505, 0.0036, 0.1326], ["O", 0.9376, 0.7408, 0.7246], ["O", 0.1695, 0.6708, 0.546], ["O", 0.3277, 0.1092, 0.6265], ["N", 0.0498, 0.398, 0.4666], ["Al", 0.8325, 0.072, 0.866], ["Al", 0.3867, 0.5972, 0.4408], ["Al", 0.3904, 0.1011, 0.7515], ["N", 0.5821, 0.3222, 0.3198], ["O", 0.8102, 0.2372, 0.54], ["Al", 0.6211, 0.4422, 0.3723], ["O", 0.801, 0.8351, 0.3761], ["O", 0.6765, 0.1173, 0.2794], ["Al", 0.9465, 0.7931, 0.6589], ["O", 0.3137, 0.319, 0.328], ["O", 0.7704, 0.7277, 0.2771], ["O", 0.545, 0.747, 0.4398], ["N", 0.6464, 0.2512, 0.8221], ["Al", 0.2672, 0.9297, 0.4633], ["O", 0.1862, 0.2454, 0.6271], ["Al", 0.3703, 0.5809, 0.8366], ["O", 0.0341, 0.9474, 0.7965], ["O", 0.3501, 0.8801, 0.6107], ["Al", 0.7605, 0.4274, 0.8378], ["N", 0.4865, 0.7598, 0.5432], ["O", 0.944, 0.4925, 0.8395], ["N", 0.2556, 0.9383, 0.7197], ["Al", 0.6758, 0.1141, 0.4143], ["O", 0.7805, 0.4996, 0.4054], ["Al", 0.0962, 0.8537, 0.7617], ["O", 0.0874, 0.7916, 0.6304], ["Al", 0.6331, 0.8413, 0.5883], ["Al", 0.1175, 0.4055, 0.4019], ["Al", 0.1299, 0.9385, 0.3858], ["Al", 0.562, 0.3905, 0.5663], ["O", 0.7746, 0.7027, 0.4729], ["Al", 0.5282, 0.8664, 0.4828], ["O", 0.7025, 0.4227, 0.5241], ["Al", 0.6829, 0.7179, 0.4179], ["O", 0.8144, 0.2734, 0.6328], ["O", 0.9068, 0.9679, 0.8743], ["N", 0.1874, 0.8007, 0.8108], ["O", 0.773, 0.0761, 0.3717], ["O", 0.3906, 0.2969, 0.5428], ["O", 0.5966, 0.5719, 0.562], ["Al", 0.4334, 0.1659, 0.4074], ["O", 0.9416, 0.7276, 0.5412], ["Al", 0.092, 0.077, 0.4661], ["Al", 0.9526, 0.4094, 0.7834], ["Al", 0.3844, 0.3225, 0.4745], ["Al", 0.237, 0.4097, 0.6488], ["O", 0.965, 0.1828, 0.6939], ["N", 0.5237, 0.0816, 0.3794], ["Al", 0.1441, 0.6227, 0.8234], ["O", 0.9984, 0.6115, 0.4606], ["Al", 0.7823, 0.3573, 0.5763], ["Al", 0.0963, 0.3213, 0.8541], ["O", 0.2658, 0.6508, 0.4493], ["Al", 0.0812, 0.0378, 0.8593], ["O", 0.1955, 0.5028, 0.8583], ["O", 0.3696, 0.7924, 0.2384], ["Al", 0.7282, 0.0153, 0.3058], ["O", 0.5409, 0.2067, 0.7097], ["O", 0.3952, 0.4929, 0.4888], ["O", 0.1101, 0.445, 0.6718], ["Al", 0.331, 0.269, 0.8109], ["O", 0.3597, 0.1033, 0.4684], ["O", 0.838, 0.0299, 0.7928], ["N", 0.3472, 0.5052, 0.7035], ["N", 0.5243, 0.3424, 0.4323], ["O", 0.4002, 0.0093, 0.2908], ["N", 0.8364, 0.2878, 0.738], ["Al", 0.9037, 0.1721, 0.7562], ["Al", 0.9329, 0.0221, 0.5436], ["O", 0.279, 0.0989, 0.3714], ["O", 0.0373, 0.867, 0.3255], ["Al", 0.3453, 0.8006, 0.5558], ["Al", 0.9301, 0.0883, 0.3667], ["O", 0.3317, 0.7303, 0.6983], ["O", 0.2257, 0.24, 0.4442], ["O", 0.9523, 0.2281, 0.888], ["Al", 0.2536, 0.1728, 0.5814], ["N", 0.6876, 0.5104, 0.8806], ["Al", 0.4152, 0.6616, 0.6621], ["O", 0.0644, 0.2572, 0.3685], ["Al", 0.6875, 0.375, 0.4588], ["Al", 0.8571, 0.8879, 0.8107], ["Al", 0.6237, 0.5854, 0.6462], ["Al", 0.0203, 0.1148, 0.6478], ["Al", 0.7722, 0.6275, 0.7531], ["O", 0.6215, 0.559, 0.7138], ["O", 0.3512, 0.7592, 0.3424], ["O", 0.6607, 0.0208, 0.4692], ["O", 0.1118, 0.0759, 0.5404], ["O", 0.1603, 0.9741, 0.8946], ["Al", 0.4443, 0.582, 0.5487], ["Al", 0.8918, 0.2411, 0.4823], ["O", 0.7851, 0.8611, 0.5566], ["Al", 0.918, 0.4667, 0.4159], ["Al", 0.3996, 0.4843, 0.34], ["O", 0.0361, 0.311, 0.7905], ["Al", 0.2569, 0.9264, 0.6484], ["O", 0.9972, 0.9603, 0.6566], ["Al", 0.2137, 0.6868, 0.3878], ["O", 0.5097, 0.6635, 0.8754], ["Al", 0.3774, 0.9301, 0.3527], ["N", 0.4237, 0.9854, 0.8867], ["O", 0.8895, 0.0179, 0.3025], ["O", 0.3243, 0.6721, 0.7909], ["O", 0.0879, 0.5554, 0.7586], ["O", 0.0672, 0.5243, 0.3747], ["Al", 0.9367, 0.326, 0.6783], ["O", 0.6507, 0.9876, 0.609], ["Al", 0.1168, 0.569, 0.4896], ["Al", 0.0314, 0.6702, 0.5803], ["N", 0.5772, 0.5788, 0.3682], ["O", 0.9205, 0.5077, 0.5925], ["O", 0.3683, 0.2669, 0.7431], ["Al", 0.2283, 0.5637, 0.7277], ["Al", 0.8781, 0.8583, 0.3153], ["Al", 0.4333, 0.7441, 0.288], ["Al", 0.4498, 0.4508, 0.7395], ["O", 0.6674, 0.0193, 0.8678], ["Al", 0.5697, 0.1594, 0.3106], ["O", 0.5807, 0.7206, 0.6409], ["Al", 0.6819, 0.2897, 0.7533], ["O", 0.3357, 0.5404, 0.6036], ["N", 0.7444, 0.7126, 0.8049], ["N", 0.086, 0.907, 0.4583], ["Al", 0.5695, 0.0728, 0.8377], ["O", 0.3776, 0.8837, 0.4952], ["Al", 0.4952, 0.2395, 0.6489], ["O", 0.1783, 0.2204, 0.8471], ["O", 0.9432, 0.1014, 0.4832], ["Al", 0.7843, 0.1375, 0.5952], ["N", 0.7863, 0.2896, 0.4378], ["Al", 0.6004, 0.5991, 0.8445], ["Al", 0.2059, 0.2094, 0.3729], ["Al", 0.2665, 0.9531, 0.8543], ["O", 0.4684, 0.9939, 0.7792], ["O", 0.0481, 0.0457, 0.3911], ["Al", 0.3318, 0.8349, 0.7577], ["O", 0.4459, 0.5973, 0.2875], ["Al", 0.7752, 0.6989, 0.5487], ["N", 0.2306, 0.8518, 0.3953], ["O", 0.5128, 0.405, 0.6346], ["O", 0.7596, 0.4717, 0.7692], ["O", 0.6075, 0.8414, 0.3027], ["O", 0.7945, 0.6793, 0.6255], ["Al", 0.9497, 0.7372, 0.4731], ["N", 0.4331, 0.4613, 0.8109], ["O", 0.928, 0.1183, 0.5939], ["O", 0.3296, 0.1098, 0.8158], ["Al", 0.6251, 0.69, 0.3087], ["O", 0.6063, 0.2749, 0.5973], ["O", 0.2962, 0.5015, 0.3874], ["H", 0.3912, 0.7834, 0.2035], ["H", 0.5237, 0.3351, 0.2935], ["H", 0.0618, 0.8165, 0.3029], ["H", 0.3953, 0.9543, 0.261], ["H", 0.6261, 0.4406, 0.9069], ["H", 0.4355, 0.9071, 0.8984], ["H", 0.4402, 0.0416, 0.919], ["H", 0.7609, 0.5853, 0.9024]]}, "structure_after_r2scan": {"lattice_angstrom": [[11.46, 0.0, 0.0], [-5.73, 9.924, 0.0], [0.0, 0.0, 26.025]], "sites_fractional": [["Mo", 0.0791, 0.6531, 0.0664], ["Se", 0.7461, 0.3197, 0.0027], ["Se", 0.7465, 0.3206, 0.131], ["Mo", 0.245, 0.987, 0.0666], ["Se", 0.9123, 0.6543, 0.003], ["Se", 0.913, 0.6529, 0.1307], ["Mo", 0.0789, 0.1535, 0.0677], ["Se", 0.7465, 0.821, 0.003], ["Se", 0.746, 0.8196, 0.1317], ["Mo", 0.2457, 0.4866, 0.0666], ["Se", 0.9117, 0.1517, 0.0039], ["Se", 0.9127, 0.154, 0.1316], ["Mo", 0.4121, 0.8201, 0.0671], ["Se", 0.0789, 0.4858, 0.0025], ["Se", 0.0796, 0.4872, 0.1305], ["Mo", 0.4122, 0.3205, 0.0672], ["Se", 0.0775, 0.9872, 0.0036], ["Se", 0.0794, 0.9868, 0.1313], ["Mo", 0.5803, 0.6545, 0.0669], ["Se", 0.245, 0.3193, 0.003], ["Se", 0.2463, 0.321, 0.1311], ["Mo", 0.7463, 0.9862, 0.0679], ["Se", 0.4131, 0.6542, 0.0028], ["Se", 0.4128, 0.6519, 0.1301], ["Mo", 0.5798, 0.1541, 0.0672], ["Se", 0.2459, 0.8204, 0.0027], ["Se", 0.2437, 0.8202, 0.1302], ["Mo", 0.746, 0.4864, 0.0669], ["Se", 0.4127, 0.1545, 0.0034], ["Se", 0.4123, 0.1534, 0.1308], ["Mo", 0.9122, 0.8205, 0.0674], ["Se", 0.5784, 0.487, 0.0037], ["Se", 0.5799, 0.4872, 0.1309], ["Mo", 0.9125, 0.3198, 0.0669], ["Se", 0.5807, 0.9867, 0.004], ["Se", 0.5794, 0.9875, 0.1311], ["O", 0.9545, 0.748, 0.7256], ["O", 0.1879, 0.6786, 0.5454], ["O", 0.3441, 0.1155, 0.6285], ["N", 0.0575, 0.401, 0.4651], ["Al", 0.8494, 0.078, 0.8686], ["Al", 0.3964, 0.5968, 0.4441], ["Al", 0.4074, 0.1078, 0.7533], ["N", 0.5697, 0.2986, 0.3273], ["O", 0.8219, 0.2378, 0.5405], ["Al", 0.6372, 0.4463, 0.3728], ["O", 0.8102, 0.836, 0.374], ["O", 0.7007, 0.1249, 0.2759], ["Al", 0.9632, 0.7981, 0.6595], ["O", 0.3309, 0.3237, 0.3295], ["O", 0.7839, 0.7291, 0.2763], ["O", 0.5571, 0.7463, 0.4399], ["N", 0.6649, 0.2585, 0.8237], ["Al", 0.2883, 0.933, 0.4594], ["O", 0.2041, 0.2532, 0.6281], ["Al", 0.388, 0.5884, 0.8388], ["O", 0.051, 0.9536, 0.7987], ["O", 0.3662, 0.8893, 0.6105], ["Al", 0.7786, 0.4345, 0.8398], ["N", 0.5076, 0.7729, 0.5454], ["O", 0.962, 0.4992, 0.841], ["N", 0.2718, 0.9447, 0.7214], ["Al", 0.6916, 0.1133, 0.4127], ["O", 0.797, 0.4989, 0.4034], ["Al", 0.1131, 0.8604, 0.7635], ["O", 0.1035, 0.7948, 0.6314], ["Al", 0.6523, 0.8504, 0.5909], ["Al", 0.1329, 0.4088, 0.4018], ["Al", 0.1459, 0.9395, 0.3836], ["Al", 0.5772, 0.3965, 0.5661], ["O", 0.7924, 0.7092, 0.4723], ["Al", 0.5469, 0.8694, 0.483], ["O", 0.7149, 0.4227, 0.5231], ["Al", 0.6963, 0.7202, 0.4176], ["O", 0.8368, 0.2842, 0.6332], ["O", 0.9227, 0.9729, 0.8763], ["N", 0.2036, 0.8072, 0.8125], ["O", 0.7913, 0.0804, 0.3692], ["O", 0.4073, 0.288, 0.5421], ["O", 0.6129, 0.578, 0.5623], ["Al", 0.4626, 0.1792, 0.3923], ["O", 0.9597, 0.7369, 0.5412], ["Al", 0.1012, 0.0747, 0.4653], ["Al", 0.9704, 0.4157, 0.7849], ["Al", 0.3961, 0.2662, 0.4737], ["Al", 0.2554, 0.418, 0.6505], ["O", 0.9813, 0.1872, 0.6955], ["N", 0.5405, 0.0728, 0.3754], ["Al", 0.1606, 0.6295, 0.8254], ["O", 0.012, 0.6141, 0.4608], ["Al", 0.7982, 0.3625, 0.5761], ["Al", 0.1143, 0.3281, 0.8556], ["O", 0.2769, 0.6541, 0.4482], ["Al", 0.0977, 0.0444, 0.8619], ["O", 0.2128, 0.5095, 0.86], ["O", 0.3829, 0.7938, 0.2345], ["Al", 0.7457, 0.0181, 0.3034], ["O", 0.558, 0.2143, 0.7112], ["O", 0.3933, 0.5025, 0.4953], ["O", 0.1277, 0.4513, 0.6739], ["Al", 0.3485, 0.2752, 0.813], ["O", 0.3869, 0.1076, 0.461], ["O", 0.8541, 0.0359, 0.7948], ["N", 0.3654, 0.5132, 0.7056], ["N", 0.5416, 0.343, 0.4305], ["O", 0.4171, 0.0061, 0.2877], ["N", 0.8537, 0.2939, 0.7393], ["Al", 0.9201, 0.1777, 0.7579], ["Al", 0.9514, 0.0273, 0.5457], ["O", 0.2925, 0.0995, 0.3677], ["O", 0.0483, 0.8621, 0.325], ["Al", 0.3638, 0.8097, 0.5558], ["Al", 0.9476, 0.0922, 0.3645], ["O", 0.3505, 0.7388, 0.7004], ["O", 0.242, 0.2325, 0.4449], ["O", 0.971, 0.2341, 0.8897], ["Al", 0.2689, 0.177, 0.5833], ["N", 0.7065, 0.5182, 0.8827], ["Al", 0.4335, 0.6697, 0.6641], ["O", 0.0823, 0.2598, 0.3691], ["Al", 0.7022, 0.3746, 0.458], ["Al", 0.8739, 0.894, 0.8127], ["Al", 0.6403, 0.5908, 0.647], ["Al", 0.0382, 0.1217, 0.6491], ["Al", 0.7888, 0.6336, 0.7544], ["O", 0.6386, 0.563, 0.7146], ["O", 0.3606, 0.7542, 0.3383], ["O", 0.6804, 0.0219, 0.4678], ["O", 0.1287, 0.0774, 0.5415], ["O", 0.1788, 0.9828, 0.8972], ["Al", 0.4591, 0.5921, 0.5508], ["Al", 0.9021, 0.2412, 0.4824], ["O", 0.8021, 0.8674, 0.558], ["Al", 0.9342, 0.466, 0.4171], ["Al", 0.4149, 0.4895, 0.3411], ["O", 0.0527, 0.3165, 0.7921], ["Al", 0.2732, 0.9319, 0.65], ["O", 0.0155, 0.9661, 0.6554], ["Al", 0.2271, 0.6856, 0.3859], ["O", 0.5276, 0.6715, 0.8775], ["Al", 0.3919, 0.9246, 0.3496], ["N", 0.44, 0.9918, 0.8885], ["O", 0.9067, 0.0202, 0.3008], ["O", 0.3422, 0.6801, 0.7931], ["O", 0.1061, 0.5618, 0.7605], ["O", 0.0803, 0.5241, 0.3737], ["Al", 0.955, 0.3324, 0.6799], ["O", 0.6729, 0.9959, 0.614], ["Al", 0.1313, 0.5729, 0.4898], ["Al", 0.0499, 0.678, 0.5799], ["N", 0.5939, 0.5814, 0.367], ["O", 0.9387, 0.5139, 0.5883], ["O", 0.3849, 0.2737, 0.7451], ["Al", 0.2472, 0.5715, 0.7299], ["Al", 0.8926, 0.8597, 0.3142], ["Al", 0.4466, 0.7443, 0.284], ["Al", 0.467, 0.4577, 0.7414], ["O", 0.6848, 0.0275, 0.8704], ["Al", 0.5847, 0.1519, 0.3071], ["O", 0.599, 0.7272, 0.6427], ["Al", 0.6991, 0.2965, 0.755], ["O", 0.3544, 0.5522, 0.6068], ["N", 0.7606, 0.7191, 0.806], ["N", 0.107, 0.9117, 0.4567], ["Al", 0.587, 0.0804, 0.8398], ["O", 0.3968, 0.8895, 0.494], ["Al", 0.5118, 0.2475, 0.6504], ["O", 0.1955, 0.2266, 0.8487], ["O", 0.9591, 0.103, 0.4844], ["Al", 0.8033, 0.145, 0.5972], ["N", 0.7983, 0.2882, 0.4371], ["Al", 0.6186, 0.6069, 0.8467], ["Al", 0.2212, 0.2108, 0.3736], ["Al", 0.2822, 0.9592, 0.8564], ["O", 0.4857, 0.001, 0.781], ["O", 0.0609, 0.0448, 0.3896], ["Al", 0.349, 0.842, 0.7596], ["O", 0.4612, 0.5989, 0.2872], ["Al", 0.7918, 0.7052, 0.5491], ["N", 0.2467, 0.8525, 0.3927], ["O", 0.5252, 0.411, 0.6346], ["O", 0.7779, 0.4789, 0.771], ["O", 0.621, 0.8452, 0.2997], ["O", 0.8113, 0.6837, 0.626], ["Al", 0.9676, 0.7426, 0.4731], ["N", 0.4508, 0.4681, 0.8131], ["O", 0.9474, 0.1265, 0.5949], ["O", 0.3466, 0.116, 0.8175], ["Al", 0.6399, 0.6942, 0.3082], ["O", 0.626, 0.286, 0.5995], ["O", 0.3119, 0.5043, 0.3889], ["H", 0.4078, 0.7913, 0.1995], ["H", 0.4999, 0.3058, 0.305], ["H", 0.0665, 0.8041, 0.3038], ["H", 0.405, 0.9496, 0.2575], ["H", 0.645, 0.4501, 0.9095], ["H", 0.4539, 0.9152, 0.9008], ["H", 0.4543, 0.0491, 0.9203], ["H", 0.7817, 0.5938, 0.9037]]}, "definitions": "The barrier for holes is the channel's valence edge less the insulator's, and that for electrons is the insulator's conduction edge less the channel's. By our own rule, the glass's valence edge passes over one filled level for every 20 anions, which in oxides usually puts it 0.2 to 0.7 eV under the highest, and with nitrogen can put it further. Its conduction edge passes over up to as many empty levels that are spread over fewer than ten atoms.", "run_times": ["r²SCAN and HSE06 on the channel in our DFT code, 2 runs (3 to 12 atoms): 10 to 58 s each on 16 vCPUs (AMD EPYC).", "melt, quench and vibrations of the glass with PET-MAD, 6 runs (130 atoms): 1,934 to 3,005 s each on 4 vCPUs (AMD EPYC).", "r²SCAN relaxation of the glass in our DFT code, 6 runs (130 atoms): 76 to 394 s each on 16 vCPUs (AMD EPYC, Intel Xeon).", "levels of the glass in our DFT code, once with HSE06 and twice with dielectric-dependent PBE0, 6 runs (130 atoms): 138 to 437 s each on 16 vCPUs (AMD EPYC, Intel Xeon).", "melt and quench of the film with PET-MAD, 16 runs (163 atoms): 1,079 to 4,240 s each on 4 vCPUs (AMD EPYC, Intel Xeon).", "relaxation of the sheet on the film with PET-MAD and D3, 16 runs (199 atoms): 405 to 854 s each on 4 vCPUs (AMD EPYC, Intel Xeon).", "r²SCAN+rVV10 relaxation of the stack in our DFT code, 16 runs (199 atoms): 70 to 123 s each on 16 vCPUs (AMD EPYC)."]}